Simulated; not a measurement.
{"formula": "LiF", "space_group": "Fm-3m", "property": "the electronic and static permittivities, Born charges and optical vibrations at Γ", "method": {"name": "the dielectric response, starting from the crystal as relaxed in r²SCAN0", "program": "our DFT code", "run_in": "r²SCAN0", "as_run": ["Our DFT code calculated the response to a field and the vibrations at Γ by perturbation theory in r²SCAN0, for the relaxed crystal."], "by_quantity": ["birefringence: r²SCAN0, of the electrons alone, at long wavelengths; in size", "refractive index: r²SCAN0, of the electrons alone, at long wavelengths"], "in_general": "Perturbation theory gives the electronic permittivity and, except in most magnets, the Born charges. Where it can't take the ground state's functional, another stands in. Harmonic vibrations give the ions' part. Against measurements, r²SCAN's electronic permittivity was typically 5% off (HSE06's 2%), at worst 31% high or 66% low, and the top frequency 3%. Across 120 crystals, r²SCAN's static permittivity was typically 4% off below 20, and 21% above. Our DFT code gives the electrons' response and force constants. A repeat uses VASP. Our own scripts take slopes where runs give only forces or Berry phases, impose symmetry and sum rules, find the modes, and apply Gonze and Lee's formulas."}, "notes": ["Our DFT code calculated the response to a field and the vibrations at Γ by perturbation theory in r²SCAN0, for the relaxed crystal."], "structure": {"cell": {"a": 3.957}, "sites": [["Li", "4a", 0, 0, 0], ["F", "4b", 0.5, 0.5, 0.5]], "relaxed_in": "r²SCAN0", "starting_structure": "a measured one from the Crystallography Open Database"}, "values": {"electronic_permittivity": 1.94, "static_permittivity": 8.3, "refractive_index": 1.392, "birefringence": 0, "lowest_optical_vibration_at_Γ_in_cm⁻¹": 328, "highest_vibration_at_Γ_without_the_longitudinal_shift_in_cm⁻¹": 328, "highest_vibration_at_Γ_with_the_longitudinal_shift_in_cm⁻¹": 678}, "notes_on_the_results": {"notes": ["Electronic permittivity ε∞, with the ions held: 1.94. Well below the gap and above the vibrations, the mean gives a refractive index of 1.392.", "Born charges in e, as means over directions: Li +1.04, F −1.04.", "Static permittivity, with the ions free and the cell held: 8.25. The ions' part comes from the vibration at 328 cm⁻¹, whose kinetic energy is 73% Li and 27% F.", "Optical vibrations at Γ, without the longitudinal shift, in cm⁻¹: 328* (×3). Those marked * are infrared-active. With the field that a long polar wave brings, the highest frequency in any direction is 678 cm⁻¹."]}, "run_times": {"this_calculation": ["Our DFT code, r²SCAN0 DFPT Γ-point phonons with their ground state (2 atoms, 8×8×8 k-mesh): 46 s on 16 vCPUs (Intel Xeon).", "Our DFT code, r²SCAN0 single point (2 atoms, 6×6×6 k-mesh): 5 s on 16 vCPUs (Intel Xeon).", "Our DFT code, r²SCAN0 DFPT permittivity and Born charges with their ground state (2 atoms, 6×6×6 k-mesh): 7 s on 16 vCPUs (Intel Xeon).", "Together these used 15 vCPU-minutes."]}}